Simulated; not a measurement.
{"title": "H• breaking the Si–Ge dimer bond of (*GeCl)(*Si)₂SiCl, from the Si side, on Si₀.₅Ge₀.₅(100)-(2×1), with one Cl on each dimer atom, at site 6", "sort": "a radical's attack on a dimer bond", "process": "chemical etching, by neutral molecules or atoms in a vacuum, with no ions, light or solvent", "equation": "(*GeCl)(*Si)₂SiCl + H(g) → (*Si)₂SiHCl + *GeCl•", "notation": "A star marks an atom that is bound to the rest of the solid, a dot a dangling bond, and (g) one molecule or atom in the gas.", "surface": "Si₀.₅Ge₀.₅(100)-(2×1), with one Cl on each dimer atom.", "molecules": ["H, hydrogen atom"], "series": [{"series": "A radical breaks one of a surface atom's bonds (the surface: Si₀.₅Ge₀.₅(100)-(2×1), with one Cl on each dimer atom; the site: 6; the bond: to *GeCl (a dimer bond); the atom's end groups: Cl; the atom's bonds to the solid: 3; the atom that the radical attacks: the reacting one)", "what_changes": "the etchant", "here": "H"}, {"series": "A radical breaks one of a surface atom's bonds (the etchant: H; the surface: Si₀.₅Ge₀.₅(100)-(2×1), with one Cl on each dimer atom; the site: 6; the atom's end groups: Cl; the atom's bonds to the solid: 3; the atom that the radical attacks: the reacting one; the kind of bond: one to the solid)", "what_changes": "the bond", "here": "to *GeCl (a dimer bond)"}, {"series": "A radical breaks one of a surface atom's bonds (the etchant: H; the atom's end groups: Cl; the atom's bonds to the solid: 3; the atom that the radical attacks: the reacting one; the kind of bond: one to the solid)", "what_changes": "the surface and its site, and where an atom has unlike bonds the one that breaks", "here": "Si₀.₅Ge₀.₅(100)-(2×1), with one Cl on each dimer atom; site 6; (*GeCl)(*Si)₂SiCl; bond to *GeCl (a dimer bond)"}, {"series": "A radical breaks one of a surface atom's bonds (the etchant: H; the surface: Si₀.₅Ge₀.₅(100)-(2×1), with one Cl on each dimer atom; the site: 6; the atom's end groups at first: Cl; the atom that the radical attacks: the reacting one; the kind of bond: one to the solid; the earlier steps' gas: Cl₂)", "what_changes": "the number of earlier steps on that atom, and where an atom has unlike bonds the one that breaks", "here": "0, (*GeCl)(*Si)₂SiCl, bond to *GeCl (a dimer bond)"}, {"series": "A radical breaks one of a surface atom's bonds (the etchant: H; the surface: Si₀.₅Ge₀.₅(100)-(2×1), with one X on each dimer atom; the site: atom 55, (*GeX)(*Si)₂SiX; the bond: to *GeX (a dimer bond); the atom's end groups: X; the atom's bonds to the solid: 3; the atom that the radical attacks: the reacting one)", "what_changes": "the halogen X", "here": "Cl"}], "method": {"slab": "The slab was cut from the bulk crystal, with 7 atomic layers and an H-capped back. The lowest 2 layers and their H are held. For this record DFT relaxed all but the 32 held atoms of the slab's 80 (Ge₂₈Si₂₈H₁₆Cl₈), in a periodic cell of 11.07 by 11.07 Å at 90° (1.22 nm²) that is 27.5 Å high.", "dft": "Plane-wave PAW DFT, with a cutoff of 510 eV (around which the plane waves fade out), a 2×2 mesh of k-points shifted from Γ by 0.5 and 0.5 of a step, Gaussian smearing of 0.01 eV and a dipole correction. Each gas is one molecule in a box, at the same cutoff. Structures were converged on r²SCAN+rVV10's own forces, to 0.03 eV/Å unless a doubt says otherwise, by our optimiser, in which a learned potential only chooses the next point. Each energy is then a single point with a search for lower electronic states, magnetic ones included. The values in HSE06-D3(BJ), rev-vdW-DF2 and RPBE are such single points on r²SCAN+rVV10's structures, and not those methods' own minima or saddles. RPBE has no dispersion term, so can put a state that dispersion binds, as it does a large adsorbed molecule, far too high.", "search": "Paths were searched with the potential PET-MAD (PET-MAD-S 1.6, learned from r²SCAN without spin), with D3(BJ) added. From 1 choice of reacting atoms it relaxed 80 poses with the bonds half made, tried to climb from 2 of them to saddles, and drove the bonds from 26 other starts, and found 0 paths. The lowest paths, if any, were then tried in DFT. A lower path, or another reaction altogether, may exist. Any barrier between the gas and the path's start wasn't searched for in DFT. Beside those counts, a second search from 23 new starts, with another learned potential, offered DFT no further path. Paths that begin after some other reaction were refused. The lowest product was also sought by a second search, from new starts. Products with no other broken bond were also sought from every side of the bond. The searches for paths gave DFT none of this step. In a further try DFT led the etchant to the bond along 5 open lines, which PET-MAD had helped to choose. On a line, one of the etchant's atoms was held near points 0.2 Å apart while the rest relaxed roughly, and was then let go. Saddles were sought freely from the humps of any line that ended as asked. Of 5 starts, 4 gave the step's new bonds with no other change, and 1 took the etchant to another atom or bond. On 1 line of the former, the saddle that was found led elsewhere. The path that is given came from that try.", "clusters": "A value “on a cluster” is the slab's in HSE06-D3(BJ), plus the named method's less HSE06-D3(BJ)'s on H13Cl2Ge3Si6, which is cut from each structure around the reacting atoms, with H on its 12 cut bonds. A gas is its own cluster. Those runs are the DFT code's, all-electron and scalar-relativistic, with the functionals in x2c-TZVPPall with added diffuse functions, and with no counterpoise correction. Whatever the cluster leaves out, such as most of a molecule's binding by dispersion, stays the hybrid's. As a test of the cut, the change from r²SCAN+rVV10 to HSE06-D3(BJ) in the reaction energy differs by 0.00 eV between cluster and slab, or 0% of that value.", "zero_point_terms": "They are harmonic, from the vibrations of 9 atoms at and around the reacting bonds, with all the others held.", "warnings": "The optimiser's points go through the program's interface for dynamics, which can warn of a trajectory's energy whenever the search jumps to an unrelated structure. A real change of electronic state at a given structure shows against its single point, and is then listed as a doubt."}, "known_errors": ["For five abstractions of H from silanes and germane by H or Br atoms in the gas, whose measured activation energies are 0.03 to 0.22 eV, r²SCAN+rVV10 and HSE06-D3(BJ) gave no barrier, and CCSD(T) on r²SCAN+rVV10's paths was 67% too low, so all missed our mark. The highest step of one atom's removal didn't predict the measured activation energies of eight whole etches of Si and SiO₂, and missed our mark. Three of those, all by halogens or their atoms, had a stage for which no path to a stable product was found, and the other five were off by 0.8 eV on average (about 80%).", "In a random 44 steps with a whole barrier, a harder search from another seed moved that by a mean 0.04 eV (3%), and lowered no highest saddle by over 0.05 eV, but in two it found only a barrier 0.3 or 0.5 eV (5 or 48%) higher. Of eight with a partial or stray path, it lowered one by 1.05 eV (75% of those barriers' mean). Of 11 with no barrier, it gave a saddle in one. ", "Energies are electronic ones, extrapolated to no smearing, with no zero-point, thermal or entropy terms and no spin–orbit coupling. They hold for this slab and coverage, and the slab's size wasn't varied for this case."], "doubts": ["Semilocal DFT spreads an unpaired electron too widely, which usually lowers a radical's barriers, and can remove them.", "The alloy is one random arrangement, with each layer half Ge and every dimer Si–Ge, whereas Ge gathers at a real face."], "reacting_bonds": {"mechanism_searched": "The radical binds to the reacting Si atom, and the bond parts. An attack on the bond's other atom is another step.", "site_and_mechanism": "directly", "bonds_to_form": ["Si55–H81"], "bonds_to_break": ["Si55–Ge54"]}, "outcome": "No barrier was found along this path. DFT followed it to the reacted state. It starts 0.07 eV below the reactants apart, with the gas's nearest atom 3.0 Å from one of the surface's. The etchant was led in along one line, and was let go 1.9 Å from the atom at which it was aimed. From any point to a later one the energy rose by no more than 0.01 eV. A free etchant may well be drawn to another atom first.", "values": [{"quantity": "barrier from the path's start to its end", "definition": "No saddle was found, in r²SCAN+rVV10. The other methods didn't test that.", "eV": {"r²SCAN+rVV10": 0.0}}, {"quantity": "reaction energy", "definition": "The energy of the path's end less that of the reactants apart. It's negative where the step releases energy. The product is the minimum in which this path ends, and may not be the lowest.", "eV": {"r²SCAN+rVV10": -1.53, "HSE06-D3(BJ)": -1.44, "rev-vdW-DF2": -1.63, "RPBE": -1.25, "ωB97M-V on a cluster": -1.57}, "agreement": "The slab's 3 methods with dispersion agree on the sign, and span 0.19 eV, or 12% of r²SCAN+rVV10's value. RPBE, without dispersion, has the same sign as r²SCAN+rVV10.", "zero_point_term_to_add_eV": {"r²SCAN+rVV10": 0.21}}], "notes": ["A separate search over sites and conformers found no product of this equation alone that lies more than 0.05 eV below this path's."], "states": {"about": "All of these are r²SCAN+rVV10's, unless a key names another method. An atom's number is its place in the cell, and a bonded neighbour is any atom within about 1.3 times the sum of the covalent radii, which at a saddle can be a mere contact. Energies count from the surface before the step, with any arriving gas far away. Stiff vibrations are the harmonic ones above 1300 cm⁻¹, of the atoms around the reacting bonds alone. Bader's charges are left out where their basins were doubtful, and on a slab with covalent bonds between like atoms, where their signs can mislead. Löwdin's are on another scale, and are too positive by the electrons that their orbitals miss, as their mean shows. Atoms' moments are Hirshfeld's. A slab's gap and edges are those of the whole thin slab at its k-points, surface states and underside included, so they aren't the material's own. Those points omit Γ, so they can overstate even the slab's gap, and serve only to compare states. The dipole is the whole cell's, and is positive where its positive end is on top.", "in_order": [{"state": "the surface before the step", "is": "a minimum", "lengths_Å": {"Si55–Ge54": 2.47}, "bonded_neighbours_Å": {"Ge54": "Cl78 2.16, Si43 2.41, Si55 2.47, Ge46 2.44", "Si55": "Cl79 2.05, Si47 2.35, Si48 2.36, Ge54 2.47"}, "loewdin_charges_e": {"Ge54": 0.27, "Si55": 0.4, "mean of all atoms": 0.04}, "gap_eV": {"r²SCAN+rVV10": 1.48, "HSE06-D3(BJ)": 1.89}, "band_edges_from_the_vacuum_eV": {"r²SCAN+rVV10": {"highest_filled": -6.31, "lowest_empty": -4.83}, "HSE06-D3(BJ)": {"highest_filled": -6.61, "lowest_empty": -4.71}}, "dipole_e_Å": -0.9}, {"state": "the arriving gas", "is": "an atom of H", "bonded_neighbours_Å": {"H81": "none"}, "loewdin_charges_e": {"H81": 0.0, "mean of all atoms": 0.0}, "moments_muB": {"molecule": 1.0, "H81": 1.0}}, {"state": "the path's start", "is": "no minimum, but the outer end of the line along which the etchant was led", "energy_eV": -0.07, "lengths_Å": {"Si55–H81": 4.59, "Si55–Ge54": 2.47}}, {"state": "the path's end", "is": "a minimum", "energy_eV": -1.53, "lengths_Å": {"Si55–H81": 1.49, "Si55–Ge54": 3.71}, "stiff_vibrations_per_cm": [2196], "bonded_neighbours_Å": {"Ge54": "Cl78 2.16, Si43 2.39, Ge46 2.43", "Si55": "H81 1.49, Cl79 2.06, Si47 2.35, Si48 2.36", "H81": "Si55 1.49"}, "loewdin_charges_e": {"Ge54": 0.28, "Si55": 0.49, "H81": -0.07, "mean of all atoms": 0.04}, "moments_muB": {"cell": 1.0, "Ge54": 0.45}, "gap_eV": {"r²SCAN+rVV10": 0.91, "HSE06-D3(BJ)": 1.3}, "dipole_e_Å": -0.86}]}, "structures": {"about": "Positions in Å of the reacting groups and the atoms that hold them, with the vacuum along +z. The minima and saddles are r²SCAN+rVV10's. The slab is periodic in its plane, so two bonded atoms may be printed a cell apart.", "the path's start": "Si43 4.10 9.77 13.85; Ge46 1.29 6.96 13.92; Si47 -1.29 9.63 13.89; Si48 1.43 12.36 13.82; Ge54 2.25 8.88 15.09; Si55 0.48 10.61 15.08; Cl78 2.75 8.40 17.14; Cl79 -0.02 11.13 16.99; H81 -2.67 11.17 18.36", "the path's end": "Si43 4.14 9.76 13.83; Ge46 1.30 6.93 13.91; Si47 -1.31 9.65 13.90; Si48 1.41 12.38 13.83; Ge54 2.48 8.64 15.14; Si55 -0.16 11.24 15.18; Cl78 3.33 7.83 16.95; Cl79 0.58 10.55 16.98; H81 -1.17 12.27 15.54"}, "run_times": ["search for the step's paths with the learned potential PET-MAD and D3(BJ), 2 runs (81 atoms): 1,570 to 1,817 s each on 16 vCPUs (AMD EPYC).", "starts for a second search with the learned potential PET-MAD and D3(BJ), 2 runs (81 atoms): 101 to 174 s each on 8 vCPUs (AMD EPYC).", "searches for saddles and their ends with a learned potential, and not DFT, 2 runs (81 atoms): 45 to 78 s each on one shared H100.", "search for the lowest product with the learned potential PET-MAD and D3(BJ), 2 runs (81 atoms): 142 to 173 s each on 16 vCPUs (AMD EPYC).", "r²SCAN+rVV10 relaxation, with the learned potential PET-MAD choosing the steps, 9 runs (80 to 81 atoms): 36 to 1,109 s each on 16 vCPUs (AMD EPYC, Intel Xeon).", "r²SCAN+rVV10 single point, with a search for lower electronic states, 11 runs (80 to 81 atoms): 76 to 479 s each on 16 vCPUs (AMD EPYC, Intel Xeon, Intel Xeon 6975P-C).", "r²SCAN+rVV10 relaxation of a molecule in the DFT code, with the learned potential PET-MAD choosing the steps (1 atoms): 36 s on 8 vCPUs (AMD EPYC).", "r²SCAN+rVV10 single point of a molecule in the DFT code, with a search for lower electronic states (1 atoms): 39 s on 8 vCPUs (AMD EPYC).", "rev-vdW-DF2 single point of a molecule in the DFT code, with a search for lower electronic states (1 atoms): 11 s on 8 vCPUs (AMD EPYC).", "RPBE single point of a molecule in the DFT code, with a search for lower electronic states (1 atoms): 8 s on 8 vCPUs (AMD EPYC).", "HSE06-D3(BJ) single point of a molecule in the DFT code, with a search for lower electronic states (1 atoms): 8 s on 8 vCPUs (AMD EPYC).", "rev-vdW-DF2 single point, with a search for lower electronic states, 6 runs (80 to 81 atoms): 73 to 141 s each on 16 vCPUs (AMD EPYC, Intel Xeon, Intel Xeon 6975P-C).", "RPBE single point, with a search for lower electronic states, 6 runs (80 to 81 atoms): 45 to 167 s each on 16 vCPUs (AMD EPYC, Intel Xeon).", "HSE06-D3(BJ) single point, with a search for lower electronic states, 2 runs (80 atoms): 16 to 18 s each on one H200.", "HSE06-D3(BJ) single point, with a search for lower electronic states, 4 runs (81 atoms): 19 to 23 s each on one H100.", "r²SCAN+rVV10 force constants by finite differences in the DFT code, 7 runs (80 to 81 atoms): 339 to 3,319 s each on 16 vCPUs (AMD EPYC, Intel Xeon, Intel Xeon 6975P-C).", "r²SCAN+rVV10 force constants by finite differences in the DFT code (1 atoms): 29 s on 8 vCPUs (AMD EPYC).", "single points on a second search's paths with the learned potential PET-MAD and D3(BJ) (81 atoms): 16 s on 4 vCPUs (AMD EPYC).", "r²SCAN+rVV10 search for saddles and their ends in the DFT code, with the learned potential PET-MAD choosing the steps (81 atoms): 4,548 s on 16 vCPUs (Intel Xeon).", "ωB97M-V single point, with a search for lower electronic states (81 atoms): 47 s on one H100.", "search for open lines to the bond with the learned potential PET-MAD and D3(BJ) (81 atoms): 208 s on 16 vCPUs (AMD EPYC).", "r²SCAN+rVV10 search for a direct attack in the DFT code, with the learned potential PET-MAD choosing the steps, 5 runs (81 atoms): 912 to 1,880 s each on 16 vCPUs (AMD EPYC, Intel Xeon).", "first guesses at the step's saddles with the learned potential PET-MAD and D3(BJ) (81 atoms): 206 s on 16 vCPUs (AMD EPYC).", "relaxations with a learned potential, and not DFT (81 atoms): 29 s on one shared H100.", "checks of the proposed structures with the learned potential PET-MAD and D3(BJ) (81 atoms): 14 s on 8 vCPUs (Intel Xeon).", "search for an intact product with the learned potential PET-MAD and D3(BJ) (81 atoms): 318 s on 16 vCPUs (AMD EPYC).", "single points of a molecule or a capped cluster in HSE06-D3(BJ), ωB97M-V, r²SCAN+rVV10, in a triple-zeta basis, in the DFT code, 3 runs (1 to 24 atoms): 4 to 63 s each on 8 vCPUs (AMD EPYC)."]}